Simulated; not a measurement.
{"formula": "SrTe3O8", "space_group": "P4_2/m", "property": "shifts of the vibrations at Γ with pressure", "method": {"name": "harmonic modes at Γ, from force constants by perturbation theory in r²SCAN, in cells with 2% less and more volume, with the shape and atoms relaxed", "program": "The DFT code, with our own scripts for the modes and their slopes", "known_error": "In our tests on 14 insulators without moments, half of 62 measured slopes, all under 10 cm⁻¹ per GPa, were met within 0.4, and nine in ten within 1.1."}, "notes": ["A Grüneisen parameter is −d ln ν/d ln V, and a slope is that times the frequency over the bulk modulus, both at zero pressure and 0 K.", "Under 50 cm⁻¹ neither a Grüneisen parameter nor a slope counts as a value, since a small error in the forces can change them much.", "In our tests, two codes' Grüneisen parameters differed by up to 0.15 for lines above 170 cm⁻¹, and mostly by up to 0.4 for those from 90 to 150, and none under 90 was compared. For a line near 90 cm⁻¹ that pressure softens fast, they were −5.9 and −4.4.", "Polar modes are taken at their transverse frequencies.", "The values leave out spin–orbit coupling.", "The remaining notes are on the crystal's structure and ground state.", "The gap in r²SCAN is typically 20 to 30% too narrow, by our tests."], "caution": "Some of these results are doubtful; see the notes after them.", "structure": {"cell": {"a": 6.87, "c": 6.776}, "sites": [["Sr", "2e", 0, 0, 0.25], ["Te", "2c", 0, 0.5, 0], ["Te", "4j", 0.436, 0.2169, 0], ["O", "4j", 0.119, 0.2453, 0], ["O", "4j", 0.3231, 0.9541, 0], ["O", "8k", 0.1852, 0.5901, 0.1947]], "relaxed_in": "r²SCAN", "starting_structure": "a measured one from the Crystallography Open Database"}, "values": {"highest_mode_slope_cm-1_per_GPa": 6.2, "highest_mode_gruneisen_parameter": 0.8, "least_gruneisen_parameter_of_modes_from_50_cm-1": 0.09, "modes": [{"frequency_cm-1": 43, "symmetry": "Eg", "allowed_in": "Raman", "gruneisen_parameter": null, "slope_cm-1_per_GPa": null, "kinetic_energy_and_motion": "Sr 71%, O 24%"}, {"frequency_cm-1": 83, "symmetry": "Bu", "allowed_in": "neither Raman nor infrared", "gruneisen_parameter": 1.3, "slope_cm-1_per_GPa": 1.1, "kinetic_energy_and_motion": "Te 83%, O 17%"}, {"frequency_cm-1": 89, "symmetry": "Bg", "allowed_in": "Raman", "gruneisen_parameter": 0.9, "slope_cm-1_per_GPa": 0.8, "kinetic_energy_and_motion": "Te 64%, O 30%"}, {"frequency_cm-1": 93, "symmetry": "Eu", "allowed_in": "infrared", "gruneisen_parameter": 2.5, "slope_cm-1_per_GPa": 2.5, "kinetic_energy_and_motion": "Sr 47%, Te 41%"}, {"frequency_cm-1": 112, "symmetry": "Eu", "allowed_in": "infrared", "gruneisen_parameter": 2.1, "slope_cm-1_per_GPa": 2.6, "kinetic_energy_and_motion": "Te 66%, Sr 18%, O 16%"}, {"frequency_cm-1": 117, "symmetry": "Au", "allowed_in": "infrared", "gruneisen_parameter": 1.7, "slope_cm-1_per_GPa": 2.1, "kinetic_energy_and_motion": "Sr 75%, Te 20%"}, {"frequency_cm-1": 139, "symmetry": "Ag", "allowed_in": "Raman", "gruneisen_parameter": 1.0, "slope_cm-1_per_GPa": 1.5, "kinetic_energy_and_motion": "Te 97%"}, {"frequency_cm-1": 143, "symmetry": "Eg", "allowed_in": "Raman", "gruneisen_parameter": 1.6, "slope_cm-1_per_GPa": 2.5, "kinetic_energy_and_motion": "Te 72%, O 26%"}, {"frequency_cm-1": 161, "symmetry": "Eu", "allowed_in": "infrared", "gruneisen_parameter": 1.2, "slope_cm-1_per_GPa": 2.0, "kinetic_energy_and_motion": "Te 58%, O 28%"}, {"frequency_cm-1": 162, "symmetry": "Eg", "allowed_in": "Raman", "gruneisen_parameter": 1.4, "slope_cm-1_per_GPa": 2.5, "kinetic_energy_and_motion": "O 56%, Sr 24%, Te 19%"}, {"frequency_cm-1": 195, "symmetry": "Eu", "allowed_in": "infrared", "gruneisen_parameter": 1.07, "slope_cm-1_per_GPa": 2.2, "kinetic_energy_and_motion": "Te 65%, O 32%"}, {"frequency_cm-1": 205, "symmetry": "Bu", "allowed_in": "neither Raman nor infrared", "gruneisen_parameter": 0.54, "slope_cm-1_per_GPa": 1.2, "kinetic_energy_and_motion": "O 68%, Te 32%"}, {"frequency_cm-1": 208, "symmetry": "Bg", "allowed_in": "Raman", "gruneisen_parameter": 0.95, "slope_cm-1_per_GPa": 2.1, "kinetic_energy_and_motion": "Sr 72%, Te 22%"}, {"frequency_cm-1": 211, "symmetry": "Ag", "allowed_in": "Raman", "gruneisen_parameter": 1.3, "slope_cm-1_per_GPa": 2.9, "kinetic_energy_and_motion": "O 97%"}, {"frequency_cm-1": 217, "symmetry": "Au", "allowed_in": "infrared", "gruneisen_parameter": 0.92, "slope_cm-1_per_GPa": 2.1, "kinetic_energy_and_motion": "O 86%"}, {"frequency_cm-1": 220, "symmetry": "Au", "allowed_in": "infrared", "gruneisen_parameter": 0.38, "slope_cm-1_per_GPa": 0.9, "kinetic_energy_and_motion": "Te 57%, O 37%"}, {"frequency_cm-1": 229, "symmetry": "Bg", "allowed_in": "Raman", "gruneisen_parameter": 1.12, "slope_cm-1_per_GPa": 2.7, "kinetic_energy_and_motion": "O 62%, Sr 20%, Te 18%"}, {"frequency_cm-1": 248, "symmetry": "Bu", "allowed_in": "neither Raman nor infrared", "gruneisen_parameter": 1.78, "slope_cm-1_per_GPa": 4.7, "kinetic_energy_and_motion": "O 73%, Te 27%"}, {"frequency_cm-1": 263, "symmetry": "Au", "allowed_in": "infrared", "gruneisen_parameter": 1.25, "slope_cm-1_per_GPa": 3.5, "kinetic_energy_and_motion": "O 93%"}, {"frequency_cm-1": 264, "symmetry": "Bu", "allowed_in": "neither Raman nor infrared", "gruneisen_parameter": 0.56, "slope_cm-1_per_GPa": 1.6, "kinetic_energy_and_motion": "O 77%, Te 23%"}, {"frequency_cm-1": 266, "symmetry": "Ag", "allowed_in": "Raman", "gruneisen_parameter": 0.65, "slope_cm-1_per_GPa": 1.9, "kinetic_energy_and_motion": "Te 89%"}, {"frequency_cm-1": 269, "symmetry": "Eg", "allowed_in": "Raman", "gruneisen_parameter": 1.26, "slope_cm-1_per_GPa": 3.6, "kinetic_energy_and_motion": "O 97%"}, {"frequency_cm-1": 278, "symmetry": "Bg", "allowed_in": "Raman", "gruneisen_parameter": 0.36, "slope_cm-1_per_GPa": 1.1, "kinetic_energy_and_motion": "Te 87%"}, {"frequency_cm-1": 322, "symmetry": "Eu", "allowed_in": "infrared", "gruneisen_parameter": 1.22, "slope_cm-1_per_GPa": 4.2, "kinetic_energy_and_motion": "O 59%, Te 38%"}, {"frequency_cm-1": 346, "symmetry": "Eg", "allowed_in": "Raman", "gruneisen_parameter": 0.65, "slope_cm-1_per_GPa": 2.4, "kinetic_energy_and_motion": "O 99%"}, {"frequency_cm-1": 354, "symmetry": "Au", "allowed_in": "infrared", "gruneisen_parameter": 0.56, "slope_cm-1_per_GPa": 2.1, "kinetic_energy_and_motion": "O 74%, Te 24%"}, {"frequency_cm-1": 389, "symmetry": "Bu", "allowed_in": "neither Raman nor infrared", "gruneisen_parameter": 0.61, "slope_cm-1_per_GPa": 2.5, "kinetic_energy_and_motion": "O 89%"}, {"frequency_cm-1": 393, "symmetry": "Eu", "allowed_in": "infrared", "gruneisen_parameter": 0.69, "slope_cm-1_per_GPa": 2.9, "kinetic_energy_and_motion": "O 89%"}, {"frequency_cm-1": 399, "symmetry": "Eg", "allowed_in": "Raman", "gruneisen_parameter": 0.56, "slope_cm-1_per_GPa": 2.4, "kinetic_energy_and_motion": "O 100%"}, {"frequency_cm-1": 433, "symmetry": "Eu", "allowed_in": "infrared", "gruneisen_parameter": 0.81, "slope_cm-1_per_GPa": 3.7, "kinetic_energy_and_motion": "O 79%, Te 21%; stretches Te–O"}, {"frequency_cm-1": 435, "symmetry": "Bg", "allowed_in": "Raman", "gruneisen_parameter": 0.99, "slope_cm-1_per_GPa": 4.6, "kinetic_energy_and_motion": "O 98%"}, {"frequency_cm-1": 436, "symmetry": "Ag", "allowed_in": "Raman", "gruneisen_parameter": 0.7, "slope_cm-1_per_GPa": 3.3, "kinetic_energy_and_motion": "O 99%"}, {"frequency_cm-1": 443, "symmetry": "Ag", "allowed_in": "Raman", "gruneisen_parameter": 0.61, "slope_cm-1_per_GPa": 2.9, "kinetic_energy_and_motion": "O 94%"}, {"frequency_cm-1": 448, "symmetry": "Au", "allowed_in": "infrared", "gruneisen_parameter": 0.37, "slope_cm-1_per_GPa": 1.8, "kinetic_energy_and_motion": "O 92%"}, {"frequency_cm-1": 456, "symmetry": "Bg", "allowed_in": "Raman", "gruneisen_parameter": 0.54, "slope_cm-1_per_GPa": 2.6, "kinetic_energy_and_motion": "O 95%"}, {"frequency_cm-1": 466, "symmetry": "Bu", "allowed_in": "neither Raman nor infrared", "gruneisen_parameter": 0.44, "slope_cm-1_per_GPa": 2.2, "kinetic_energy_and_motion": "O 86%"}, {"frequency_cm-1": 485, "symmetry": "Eu", "allowed_in": "infrared", "gruneisen_parameter": 1.27, "slope_cm-1_per_GPa": 6.6, "kinetic_energy_and_motion": "O 86%; stretches Te–O"}, {"frequency_cm-1": 485, "symmetry": "Eg", "allowed_in": "Raman", "gruneisen_parameter": 1.09, "slope_cm-1_per_GPa": 5.7, "kinetic_energy_and_motion": "O 99%; stretches Te–O"}, {"frequency_cm-1": 526, "symmetry": "Ag", "allowed_in": "Raman", "gruneisen_parameter": 1.45, "slope_cm-1_per_GPa": 8.1, "kinetic_energy_and_motion": "O 99%; stretches Te–O"}, {"frequency_cm-1": 539, "symmetry": "Bu", "allowed_in": "neither Raman nor infrared", "gruneisen_parameter": 0.8, "slope_cm-1_per_GPa": 4.6, "kinetic_energy_and_motion": "O 90%; stretches Te–O"}, {"frequency_cm-1": 543, "symmetry": "Bg", "allowed_in": "Raman", "gruneisen_parameter": 1.01, "slope_cm-1_per_GPa": 5.8, "kinetic_energy_and_motion": "O 100%; stretches Te–O"}, {"frequency_cm-1": 549, "symmetry": "Au", "allowed_in": "infrared", "gruneisen_parameter": 0.87, "slope_cm-1_per_GPa": 5.1, "kinetic_energy_and_motion": "O 92%; stretches Te–O"}, {"frequency_cm-1": 576, "symmetry": "Eu", "allowed_in": "infrared", "gruneisen_parameter": 0.09, "slope_cm-1_per_GPa": 0.6, "kinetic_energy_and_motion": "O 91%; stretches Te–O"}, {"frequency_cm-1": 613, "symmetry": "Ag", "allowed_in": "Raman", "gruneisen_parameter": 0.26, "slope_cm-1_per_GPa": 1.7, "kinetic_energy_and_motion": "O 99%; stretches Te–O"}, {"frequency_cm-1": 629, "symmetry": "Bg", "allowed_in": "Raman", "gruneisen_parameter": 0.24, "slope_cm-1_per_GPa": 1.6, "kinetic_energy_and_motion": "O 98%; stretches Te–O"}, {"frequency_cm-1": 649, "symmetry": "Eu", "allowed_in": "infrared", "gruneisen_parameter": 1.4, "slope_cm-1_per_GPa": 9.7, "kinetic_energy_and_motion": "O 94%; stretches Te–O"}, {"frequency_cm-1": 662, "symmetry": "Ag", "allowed_in": "Raman", "gruneisen_parameter": 1.12, "slope_cm-1_per_GPa": 7.9, "kinetic_energy_and_motion": "O 98%; stretches Te–O"}, {"frequency_cm-1": 672, "symmetry": "Bg", "allowed_in": "Raman", "gruneisen_parameter": 1.38, "slope_cm-1_per_GPa": 9.9, "kinetic_energy_and_motion": "O 100%; stretches Te–O"}, {"frequency_cm-1": 720, "symmetry": "Eu", "allowed_in": "infrared", "gruneisen_parameter": 0.88, "slope_cm-1_per_GPa": 6.8, "kinetic_energy_and_motion": "O 92%; stretches Te–O"}, {"frequency_cm-1": 723, "symmetry": "Ag", "allowed_in": "Raman", "gruneisen_parameter": 0.95, "slope_cm-1_per_GPa": 7.3, "kinetic_energy_and_motion": "O 100%; stretches Te–O"}, {"frequency_cm-1": 726, "symmetry": "Bg", "allowed_in": "Raman", "gruneisen_parameter": 0.8, "slope_cm-1_per_GPa": 6.2, "kinetic_energy_and_motion": "O 99%; stretches Te–O"}], "bulk_modulus_GPa": 94, "percent_change_of_axes_for_1_percent_of_volume": {"a": 0.41, "c": 0.18}}, "ground_state": {"method": "r²SCAN", "program": "dft", "energy_above_hull_meV_per_atom": 0, "magnetic_order": "none"}, "notes_on_the_results": {"notes": ["In its harmonic spectrum, by frozen waves, a mode at Γ or on the zone's boundary is too soft, beside the calculation's noise, to be sure of its frequency or that it's real."]}, "run_times": {"this_property": ["r²SCAN relaxation in a fixed cell, 5 runs (24 atoms, 128 k-points): from 12 s (3 steps) to 27 s (7 steps) on 16 vCPUs (AMD EPYC), summing to 89 s.", "r²SCAN DFPT Γ-point phonons with their ground state, 3 runs (24 atoms, 36 k-points): 41 to 45 s each on 16 vCPUs, summing to 2.1 min.", "Together these used 58 vCPU-minutes."]}}